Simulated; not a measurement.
{"material": "amorphous Zr₅₅Si₃₆Hf₉ oxide", "family": "amorphous high-κ oxides", "design": {"base": "Zr", "second": "Hf", "second_percent": 9, "third": "Si", "third_percent": 36, "fourth": null, "fourth_percent": 0, "nitrogen": 0}, "nominal_atomic_percent": {"Hf": 3.0, "O": 66.67, "Si": 12.0, "Zr": 18.33}, "method": "One cell of this glass, which learned potentials quenched from the melt and DFT then relaxed. One cell's values scatter about the glass's. Springs kept the hot anions from pairing. So fast a quench leaves more disorder than a real glass has, and the composition may really crystallise or unmix. VASP then calculated the cells in r²SCAN+rVV10 at one k-point, without spin. A cell counts as relaxed if no force is over 0.15 eV/Å. A learned potential proposes how the ions follow a strain or a field, and directions in which it slides are pinned. That can leave one cell's modulus a fifth too high. The moduli are Voigt's averages, an upper bound. Neighbours are counted within 1.32 times the cation's usual distance to its three nearest anions, and their means are over the cations. The mean bond length averages each kind of bond's median. The formation energy is from the elements' crystals and molecules, whose runs had their own cutoff and k-meshes, with no correction. The electrons' responses are plain r²SCAN's. The spectrum is of independent electrons on a finer mesh, with the empty bands raised by HSE06's shift. Tauc's line is fitted where α is 30,000 to 200,000 per cm, and no gap is given where it ends well below the cells' lowest transitions. The index is at 633 nm, from ε∞ in a finite field, with that spectrum's dispersion.", "check_against_measurements": {"summary": "Against measurements on dense films and bulk glasses of oxides and oxynitrides, this method's mean error, and its root-mean-square error in a change, were: density 1% low and 5% (45 cases); Young's modulus 18% low and 21% (29 cases); index 1% high and 3% (34 cases); dielectric constant κ 3% low and 37% (76 cases); Tauc gap 13% low and 23% (31 cases, and 1 with no value). Over amorphous materials of all sorts, they were 1% high and 2% for 50 bond lengths, and 1% high and 13% for 53 coordination numbers. No formation energy or thermal conductivity was compared.", "properties": {"density": {"bar": "met", "least_change_taken_as_resolved": "12%"}, "Young's modulus": {"bar": "missed, with an error in a change of 21% (23% among films), against a bar of 11% and 64% for predicting no change", "least_change_taken_as_resolved": "26%"}, "refractive index": {"bar": "missed, with an error in a change of 4.1% among films, against a bar of 3.5% and 19% for predicting no change", "least_change_taken_as_resolved": "7%"}, "dielectric constant κ": {"bar": "missed, with an error in a change of 37% (45% among films), against a bar of 15% and 90% for predicting no change", "least_change_taken_as_resolved": "57%"}, "Tauc gap": {"bar": "missed, with an error in a change of 23%, against a bar of 9% and 39% for predicting no change", "least_change_taken_as_resolved": "26%"}, "mean bond length": {"bar": "missed, with an error in a change of 2.7% among films, against a bar of 2% and 22% for predicting no change", "least_change_taken_as_resolved": "4%"}, "mean coordination number": {"bar": "missed, with an error in a change of 13% (15% among films), against a bar of 10% and 69% for predicting no change", "least_change_taken_as_resolved": "17%"}}}, "known_limit": "In the comparison with measurements, five of nine films with much La or Zr had a calculated κ of 1.6 to 1.8 times the measured one, though two of LaLuO₃ had a third too little. So a rise in κ that comes from adding either may not be real.", "atoms_in_the_cell": {"Hf": 3, "O": 66, "Si": 12, "Zr": 18}, "density_g_per_cm3": 4.536, "youngs_modulus_gpa": 87.147, "mean_coordination": 5.364, "mean_bond_length_angstrom": 1.99, "formation_energy_ev_per_atom": -3.372, "static_dielectric_constant": 12.561, "refractive_index": 1.903, "tauc_gap_ev": 5.492, "bulk_modulus_gpa": 64.573, "shear_modulus_gpa": 34.173, "electronic_dielectric_constant": 3.526, "hse06_gap_between_levels_at_gamma_ev": 5.044, "failures": [], "structure_from_the_learned_potential": {"cubic_cell_side_angstrom": 10.955, "positions_angstrom": {"Hf": [[2.399, 2.531, 8.878], [10.915, 3.843, 7.223], [4.543, 3.992, 10.856]], "O": [[0.137, 8.565, 7.277], [3.158, 4.434, 9.388], [7.754, 1.607, 4.996], [3.446, 1.801, 7.219], [4.282, 6.905, 8.51], [8.615, 8.335, 7.595], [9.499, 2.548, 6.528], [9.865, 0.474, 10.504], [7.495, 0.287, 2.688], [6.593, 5.803, 7.873], [0.479, 2.723, 8.754], [7.639, 1.746, 0.408], [6.32, 0.181, 6.724], [0.587, 6.436, 4.306], [1.969, 6.862, 10.922], [5.865, 3.252, 9.615], [9.61, 2.959, 2.599], [8.588, 2.572, 9.066], [6.375, 8.754, 3.506], [5.015, 0.529, 3.174], [10.489, 5.343, 1.414], [2.927, 4.268, 3.879], [2.83, 9.705, 3.436], [2.466, 0.568, 9.585], [5.994, 8.064, 6.687], [8.85, 10.753, 6.912], [4.568, 10.395, 5.279], [5.887, 6.019, 2.66], [5.27, 3.039, 1.74], [4.374, 0.108, 0.427], [6.657, 9.965, 0.775], [4.08, 7.056, 4.511], [6.1, 5.416, 10.902], [8.059, 4.97, 1.516], [2.05, 3.838, 7.112], [9.364, 7.294, 5.458], [3.704, 5.282, 1.333], [7.615, 0.302, 9.126], [10.643, 0.584, 4.527], [9.326, 5.142, 3.853], [6.483, 8.107, 9.271], [8.655, 5.946, 9.832], [0.66, 5.783, 7.8], [7.433, 7.42, 1.111], [3.156, 2.444, 10.939], [2.377, 10.015, 6.884], [0.558, 3.187, 5.23], [2.585, 1.103, 4.311], [8.382, 9.712, 4.435], [9.445, 7.557, 2.794], [4.263, 4.754, 6.641], [5.048, 10.087, 8.782], [0.559, 9.151, 4.484], [4.256, 7.842, 0.663], [10.692, 7.377, 9.867], [2.38, 7.419, 6.47], [1.918, 0.547, 1.452], [6.164, 5.071, 4.911], [2.323, 7.276, 2.416], [9.211, 8.961, 0.414], [0.796, 9.434, 10.952], [6.631, 3.308, 7.039], [9.168, 4.898, 7.588], [4.898, 2.941, 4.942], [2.101, 8.366, 8.912], [10.306, 10.445, 2.022]], "Si": [[5.791, 7.161, 8.086], [3.104, 6.786, 1.133], [1.737, 8.63, 7.351], [6.759, 5.969, 1.31], [5.575, 4.018, 6.031], [3.731, 10.92, 3.992], [8.495, 1.288, 10.101], [2.886, 0.819, 0.194], [10.335, 10.139, 0.425], [1.178, 8.049, 10.186], [9.965, 6.649, 4.096], [9.436, 4.522, 2.329]], "Zr": [[4.112, 10.907, 7.25], [6.671, 10.903, 4.555], [7.215, 9.661, 7.943], [0.987, 10.763, 3.206], [2.837, 5.702, 7.759], [9.417, 6.814, 0.515], [5.909, 7.193, 4.674], [7.882, 1.631, 7.18], [7.404, 4.431, 9.042], [8.07, 9.208, 2.326], [4.755, 4.336, 3.234], [2.656, 2.999, 5.344], [5.249, 9.192, 10.632], [6.107, 0.99, 1.407], [2.106, 7.704, 4.29], [9.73, 2.274, 4.512], [9.784, 6.736, 8.051], [9.821, 9.347, 5.8]]}}, "structure_relaxed_by_dft": {"cubic_cell_side_angstrom": 10.934, "positions_angstrom": {"Hf": [[2.39, 2.528, 8.868], [10.884, 3.822, 7.229], [4.526, 3.978, 10.849]], "O": [[0.132, 8.52, 7.253], [3.154, 4.42, 9.38], [7.738, 1.624, 5.002], [3.453, 1.805, 7.213], [4.26, 6.895, 8.514], [8.586, 8.29, 7.555], [9.502, 2.509, 6.531], [9.885, 0.491, 10.485], [7.476, 0.32, 2.688], [6.563, 5.781, 7.855], [0.47, 2.721, 8.777], [7.653, 1.766, 0.43], [6.297, 0.189, 6.735], [0.565, 6.425, 4.325], [2.014, 6.837, 10.865], [5.854, 3.215, 9.625], [9.593, 2.928, 2.528], [8.579, 2.58, 9.059], [6.382, 8.754, 3.522], [5.009, 0.515, 3.171], [10.503, 5.325, 1.364], [2.898, 4.275, 3.893], [2.821, 9.675, 3.447], [2.473, 0.552, 9.554], [5.96, 8.051, 6.68], [8.795, 10.705, 6.873], [4.57, 10.369, 5.284], [5.918, 6.004, 2.667], [5.258, 3.043, 1.749], [4.366, 0.095, 0.434], [6.67, 9.978, 0.771], [4.071, 6.999, 4.455], [6.07, 5.412, 10.873], [8.07, 4.997, 1.465], [2.035, 3.815, 7.121], [9.257, 7.264, 5.386], [3.701, 5.271, 1.365], [7.63, 0.299, 9.132], [10.642, 0.665, 4.478], [9.317, 5.096, 3.801], [6.484, 8.077, 9.26], [8.621, 5.956, 9.803], [0.654, 5.766, 7.792], [7.399, 7.44, 1.078], [3.151, 2.426, 10.928], [2.372, 10.003, 6.84], [0.545, 3.219, 5.224], [2.588, 1.101, 4.311], [8.405, 9.73, 4.379], [9.432, 7.519, 2.737], [4.246, 4.738, 6.636], [5.054, 10.055, 8.786], [0.526, 9.134, 4.478], [4.278, 7.816, 0.729], [10.689, 7.357, 9.852], [2.386, 7.4, 6.453], [1.896, 0.54, 1.445], [6.167, 5.064, 4.918], [2.251, 7.277, 2.388], [9.19, 8.954, 0.37], [0.819, 9.401, 0.022], [6.611, 3.299, 7.043], [9.134, 4.874, 7.581], [4.884, 2.94, 4.927], [2.097, 8.379, 8.885], [10.254, 10.393, 2.024]], "Si": [[5.77, 7.146, 8.078], [3.096, 6.772, 1.149], [1.735, 8.62, 7.321], [6.745, 5.98, 1.291], [5.563, 4.009, 6.027], [3.729, 10.89, 3.999], [8.503, 1.3, 10.1], [2.88, 0.801, 0.194], [10.329, 10.12, 0.419], [1.197, 8.028, 10.164], [9.923, 6.617, 4.053], [9.443, 4.494, 2.262]], "Zr": [[4.111, 10.887, 7.262], [6.668, 10.878, 4.548], [7.201, 9.648, 7.941], [0.966, 10.744, 3.207], [2.817, 5.684, 7.757], [9.401, 6.809, 0.514], [5.911, 7.181, 4.667], [7.867, 1.632, 7.174], [7.383, 4.42, 9.037], [8.068, 9.227, 2.297], [4.734, 4.351, 3.24], [2.634, 2.982, 5.337], [5.263, 9.154, 10.64], [6.091, 1.019, 1.408], [2.098, 7.682, 4.279], [9.696, 2.33, 4.484], [9.756, 6.71, 8.06], [9.766, 9.272, 5.795]]}}, "run_times": ["melt and quench on the learned potential PET-MAD-S 1.6 (with VASP's single points, to correct its pressure), 6 runs (99 to 102 atoms): 4,852 to 8,356 s each on 4 vCPUs (AMD EPYC).", "r²SCAN+rVV10 relaxation in VASP, 6 runs (99 to 102 atoms): 338 to 713 s each on 16 vCPUs (AMD EPYC).", "r²SCAN response to a field in VASP, 4 runs (99 to 102 atoms): 1,049 to 5,145 s each on 16 vCPUs (AMD EPYC, Intel Xeon).", "r²SCAN+rVV10 force constants in VASP, 4 runs (99 to 102 atoms): 638 to 890 s each on 16 vCPUs (AMD EPYC).", "r²SCAN+rVV10 elastic constants in VASP, 6 runs (99 to 102 atoms): 701 to 1,259 s each on 16 vCPUs (AMD EPYC, Intel Xeon).", "HSE06 levels in VASP, 4 runs (99 to 102 atoms): 192 to 506 s each on 16 vCPUs (AMD EPYC).", "r²SCAN optical spectrum in VASP, 4 runs (99 to 102 atoms): 708 to 1,269 s each on 16 vCPUs (AMD EPYC)."]}